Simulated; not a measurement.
{"formula": "SrHfSi3O9", "space_group": "P-6c2", "property": "point defect", "of": {"defect": "Al on Hf's site"}, "method": {"name": "r²SCAN supercell at one k-point, searched from several starting structures in PBEsol, relaxed in VASP, given its energies by single points in our DFT code, corrected for its size, and set against HSE06's band edges", "program": "VASP 6.6.1 for the supercells' structures, with our DFT code for their energies, our DFT code for the band edges and the permittivity, and pydefect 0.10.1 for the correction", "known_error": "Twenty-four acceptors' levels were 0.26 eV from measured ones on average, and mostly too deep, and localised holes were up to 0.8 eV too deep; formation energies were 0.5 eV off for Schottky and Frenkel pairs, nearly all in halides, and a like calculation of neutral oxygen vacancies was 0.8 eV off. All those tests but the oxygen vacancies' had VASP's energies for the supercells, and not our DFT code's. The cells weren't relaxed again in our DFT code, which would usually change the energies only slightly. A capture's relaxation and emission peak are more sensitive to that."}, "notes": ["Charges from +1 to −1 were calculated, in a supercell of 84 atoms whose images lie 10.0 Å apart. There, at one mean-value k-point, away from Γ, VASP relaxed eight defect structures with PBEsol, and then, with r²SCAN, the best at each charge that the defect held. A relaxation stops, often at its first step in the second functional, once it is predicted to gain under 4 meV more in the first or 8 meV in the second, and that gain is counted. One that runs out of steps may have up to 50 meV left. The size correction (after Kumagai and Oba) uses a static permittivity of 8.3.", "The remaining notes are on the crystal's structure and ground state.", "The gap in r²SCAN is typically 20 to 30% too narrow, by our tests."], "caution": "Some of these results are doubtful; see the notes after them.", "values": {"host_band_gap_eV": 6.54, "stable_charges": [0, -1], "further_charges_may_be_stable": true, "transition_levels": [{"charges": "0/-1", "above_valence_band_eV": 1.85, "below_conduction_band_eV": 4.69, "kind": "hole localised at the defect"}], "formation_energy_with_fermi_level_at_valence_band_top_eV": {"0": 1.85, "-1": 3.71}, "formation_energy_with_fermi_level_in_mid_gap_eV": 0.43, "growth_for_these_energies": {"favours_the_defect": "most", "chemical_potentials_from_elements_at_0_K_eV": {"Al": -6.83, "Hf": -9.46}, "in_equilibrium_with": ["O₂ gas at 1000 K and 1 bar", "solid SiO₂ from the Materials Project", "solid SrHfSi₂O₇ from OQMD", "solid SrSiO₃ from the Materials Project", "solid SrAl₂Si₂O₈ from the Materials Project"]}, "unpaired_electrons": {"0": 1, "-1": 0}, "capture_of_a_carrier": {"charge_before": 0, "captures": "electron", "zero_phonon_line_eV": 4.69, "relaxation_energy_eV": 1.47, "mean_phonon_energy_meV": 80, "huang_rhys_factor": 18.4, "classical_barrier_to_nonradiative_capture_eV": 1.77, "emission_peak_if_radiative_eV": 3.23, "emission_width_at_300_K_eV": 0.84}}, "structure": {"cell": {"a": 6.622, "c": 10.036}, "sites": [["Sr", "2a", 0, 0, 0], ["Hf", "2c", "1/3", "2/3", 0], ["Si", "6k", 0.4333, 0.052, 0.25], ["O", "6k", 0.419, 0.2912, 0.25], ["O", "12l", 0.0877, 0.394, 0.1157]], "relaxed_in": "r²SCAN", "starting_structure": "a guess, made by putting other elements into another crystal's structure, and relaxing or resizing it with learned potentials"}, "ground_state": {"method": "r²SCAN", "program": "our DFT code", "energy_above_hull_meV_per_atom": 2, "magnetic_order": "none"}, "notes_on_the_results": {"notes": ["Aligned by the mean electrostatic potential, HSE06's valence-band top lies 0.81 eV below r²SCAN's, and its conduction-band bottom 0.33 eV above r²SCAN's, whose gap is 5.40 eV with the supercell's settings. These values leave out spin–orbit coupling, which hardly changes the ground state's gap. Unless it is said below, a deep level stays put while those edges move, so its depth changes by that edge's shift.", "The formation energies and levels are from single points in our DFT code with r²SCAN, at the same k-point, on the structures that VASP relaxed: the perfect cell's and the defect's at charges of +1, 0 and −1, and also as the trapped hole distorts it. The elements' energies are our DFT code's too, as the chemical potentials are. The structures, the spins, the orbitals that decide which states count and the relaxation that follows a capture are VASP's. So are r²SCAN's own gap and band edges above, and the energy by which the perfect crystal traps a carrier, which therefore compares only roughly with the energies here.", "At the level (0/−1) the hole is localised on a single O (one with 1 Al, 1 Si and 1 Sr neighbours). Its energy is taken from the orbital that it empties, in the distorted cell with that orbital filled, since r²SCAN would spread it out, and moves with the valence-band top from r²SCAN to HSE06. It isn't known whether the defect can turn positive, since no starting structure put a second hole into the first one's distortion.", "At a charge of −1, it has 6 O at 1.94 Å, where Hf had 6 O at 2.08 Å. At a charge of 0 the defect has the localised hole. 81% of its orbital is on one O. The O's bond to Si, of 1.60 Å, lengthens by 0.08 Å, its bond to Al, of 1.94 Å, lengthens by 0.19 Å, and its bond to Sr, of 2.57 Å, lengthens by 0.28 Å.", "These energies put the crystal 2 meV per atom above its competing phases of other formulas, which is within the functional's error, so it is taken as level with them, which narrows the chemical potentials' range or fixes them.", "At a charge of 0 the defect can capture an electron from the conduction-band bottom, which frees 4.69 eV. The atoms then move, by 3.1 amu^½ Å in mass-weighted distance, and give 1.47 eV to phonons, so the emission peaks at 3.23 eV. Of that relaxation, 0.44 eV is the correction for the cell's size, mostly for the ions' polarisation beyond it. The motion and its forces are only those within the cell. By the forces that set off that motion, the phonons' mean energy is 80 meV, and so the Huang–Rhys factor is 18. That makes the band 0.81 eV wide at half its height in the cold, and 0.84 eV at 300 K. The two states' parabolas cross 1.8 eV up, which is the classical barrier to capture without light. Any error in HSE06's gap passes into these energies. Stiff modes rule the phonons' mean energy, so the Huang–Rhys factor is a lower bound. The electron is taken from its band's edge, though by this method it first traps itself in this crystal, by 0.17 eV, which would lower the zero-phonon line by as much. In our tests in GaN, this method's emission peaks were 0.15 to 0.9 eV too low.", "These further numbers aren't settled. A state at a charge of +1 isn't counted, since this method can't put a further, loosely held hole on the same footing as the trapped first one. If it is counted, then by r²SCAN's own states, at +1, 0 and −1, without the trapped one, (+1/0) lies 0.78 eV above the valence-band top.", "By this method a hole also traps itself in the perfect crystal, by 0.81 eV, so no more than the rest of its depth binds it to the defect.", "O₂ is taken as no richer than at 1000 K and 1 bar, and all else is at 0 K. With the Fermi level less than 2.84 eV below the conduction-band bottom its energy is below zero, so it would form until it had pushed the Fermi level back.", "Only the nearest neighbours are listed, so longer bonds may be left out. HSE06 often makes so wide a gap too narrow, by a few tenths of an eV or, in the widest, by over 2 eV, so levels may lie further from one edge or both than is given, and one just inside the true gap may be missed. The edges' error also passes into the formation energies of charged states, and of those with a shallow or localised carrier."]}, "run_times": {"this_property": ["Our DFT code, r²SCAN single point (28 atoms, 48 k-points): 16 s on 4 vCPUs (Intel Xeon).", "Our DFT code, HSE06 single point with band energies (28 atoms, 18 k-points, bands at 1 k-point): 89 s on 16 vCPUs (Intel Xeon).", "Our DFT code, r²SCAN single point with band energies (28 atoms, 75 k-points, bands at 4 k-points): 23 s on 4 vCPUs (Intel Xeon).", "Our DFT code, r²SCAN DFPT Γ-point phonons, permittivity and Born charges with their ground state (28 atoms, 48 k-points, further k-points of its own for the field's response): 80 s on 16 vCPUs (AMD EPYC).", "pydefect, finite-size charge corrections, 14 runs: 2 to 4 s each on 4 vCPUs (AMD EPYC), summing to 40 s.", "Our DFT code, r²SCAN single point, 5 runs (84 atoms, 1 k-point): from 27 s (charged cell) to 2.1 min (spin-polarised, charged cell) on 4 vCPUs (Intel Xeon), summing to 6.6 min.", "Our DFT code, r²SCAN single point with band energies (28 atoms, 75 k-points, bands at 13 k-points): 53 s on 4 vCPUs (Intel Xeon).", "Its runs, timed or not, include those on the perfect crystal, and any on an element, but not those behind its hull of competing phases."]}}